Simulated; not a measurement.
{"formula": "KH2At", "space_group": "P2_1/m", "property": "refractive index and optical absorption", "method": {"name": "r²SCAN+rVV10 by independent particles, moved to HSE06's gap, without excitons, local fields, phonons or spin–orbit coupling", "program": "dft", "known_error": "In our tests on 54 crystals with direct gaps over 1.2 eV, it missed the refractive index measured below the gap by 3% on average, while Abbe numbers were about a quarter too high, and absorption near the edge was often only half the measured."}, "notes": ["Local fields would lower the index and the absorption most for light polarised perpendicular to its layers. In our tests on four layered semiconductors, that index less the one within the layers was 0.2 to 0.6 too high, so a large birefringence may be half the real one, and a small one many times too small or of the wrong sign. If p, d or f levels of At form a band edge, spin–orbit coupling mixes them, which can shrink the spread between polarisations.", "The onsets rest on HSE06's gap, which is too narrow in such halides, and leave out excitons, which lower a real edge and so take back part of that error. In our tests on five, that gap lay from 1.5 eV under the measured edge of absorption to 0.3 above it.", "Coordinates of k are in the reciprocal axes of the conventional cell.", "The remaining notes are on the crystal's structure and ground state.", "Nearly all the compounds of At from which the hull is built are copies of like elements' compounds, so a missing competing phase is likelier than usual.", "Spin–orbit coupling, left out unless a result names it, is strong in At. In our r²SCAN tests it raised four astatides' formation energies by 0.2 eV per At atom, lowered KAtF₄'s by as much, and narrowed the astatides' gaps by up to 0.9 eV.", "The gap in r²SCAN+rVV10 is typically 20 to 30% too narrow, by our tests.", "With spin–orbit coupling a gap in r²SCAN+rVV10 is usually too narrow, so it needn't be nearer the real one than the gap without."], "caution": "Some of these results are doubtful; see the notes after them.", "structure": {"cell": {"a": 4.978, "b": 5.108, "c": 9.49, "beta": 98.06}, "sites": [["K", "2e", 0.2991, 0.25, 0.1826], ["H", "4f", 0.3554, 0.677, 0.5377], ["At", "2e", 0.1961, 0.25, 0.8022]], "relaxed_in": "r²SCAN+rVV10", "starting_structure": "a guess, made by putting other elements into another crystal's structure, with its cell estimated from like compounds, by learned potentials and a fit to DFT's volumes"}, "values": {"refractive_index_at_long_wavelengths": 1.7, "electronic_permittivity": 2.88, "refractive_index_at_589_nm": 1.74, "refractive_index_at_589_nm_by_polarisation": {"nearly perpendicular to the ab plane": 1.71, "at 9° from a": 1.75, "along b": 1.76}, "birefringence_at_long_wavelengths": 0.047, "birefringence_at_589_nm": 0.051, "abbe_number": 21, "onset_of_direct_absorption_at_1_per_μm_eV": 4.56, "onset_above_band_gap_eV": 0.02, "onset_of_direct_absorption_at_10_per_μm_eV": 4.85, "direct_absorption_at_589_nm_per_μm": 0, "efficiency_of_an_ideal_solar_cell_0.5_μm_thick_by_direct_absorption_percent": 0.0}, "ground_state": {"method": "r²SCAN+rVV10", "program": "dft", "energy_above_hull_meV_per_atom": 39, "magnetic_order": "none"}, "notes_on_the_results": {"notes": ["Every transition is moved up by 0.37 eV, which makes the least direct gap 4.54 eV, as in HSE06. That is also its band gap, to within 0.02 eV.", "The transition across r²SCAN+rVV10's least direct gap, at the zone-boundary point k = (0, 0, 0.5), is allowed: its Kane energy 2|p|²/m is 3.20 eV, as a mean over polarisations. Another strong transition lies only 0.14 eV higher, and isn't counted.", "Some polarisation reaches 1 per μm at 4.54 eV, and at 4.70 eV all of them do, a spread of 0.16 eV. The first polarisation lies at 9° from a and the last nearly perpendicular to the ab plane, 85° apart.", "Up to 12 eV, the mean ε₂, smoothed by 0.1 eV, has peaks of 4.8 at 6.3 eV, 3.5 at 8.3 eV and 1.3 at 11.2 eV.", "Spin–orbit coupling, which is left out, narrows the least direct gap by 0.83 eV, and may move the onsets by as much."]}, "run_times": {"this_property": ["HSE06 single point with band energies (8 atoms, 24 k-points, bands at 4 k-points): 15 s on 16 vCPUs (Intel Xeon).", "r²SCAN+rVV10 single point with independent-particle optics, 2 runs (8 atoms, 72 k-points): 35 s (1 k-point for the optics, 21 empty bands) and 5.2 min (43 empty bands, k·p interpolation between the k-points) on 4 vCPUs (Intel Xeon).", "Together these used 27 vCPU-minutes."]}}